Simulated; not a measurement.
{"formula": "Y3PdN", "space_group": "Cmcm", "property": "relaxed structure and formation energy", "method": {"name": "r²SCAN", "program": "dft", "known_error": "On compounds other than oxides and halides in our tests, it missed measured formation enthalpies by 0.06 eV per atom and volumes by 1.6% on average. Its competing phases and elements may have used any of our builds. Put on one zero, their energies agreed within 0.13 meV per atom in nine of ten, but about one magnetic run in fifty ended in another state."}, "notes": ["A learned potential took the relaxation's first steps, and DFT finished it. No distortion of lower symmetry was looked for, except any that an order of spins or orbitals brings, so the crystal may be unstable against one.", "The hull is built from a list of measured and predicted phases of these elements, in the same method. Most of those were relaxed by a learned potential and then loosely by DFT, which in a few left the potential's cell as it was.", "In our tests the cohesive energies of 22 transition metals missed by 0.4 eV per atom on average, and a compound carries its elements' errors in proportion.", "The states at the Fermi level are averaged over about 0.1 eV.", "A label such as Y1 counts that element's sites, in the structure's order.", "The formation energy is relative to hcp Y (ferromagnetic in r²SCAN, unlike the real metal; the moments lower that metal by about 40 meV per Y atom), fcc Pd (ferromagnetic in r²SCAN, unlike the real metal; the moments lower that metal by about 10 meV per Pd atom) and N₂ molecules.", "Our list of phases has no other structure of this formula, so none was compared.", "r²SCAN can give a metal moments that are too large, or that the real one lacks, and can choose the wrong order."], "caution": "Some of these results are doubtful; see the notes after them.", "structure": {"cell": {"a": 3.594, "b": 12.568, "c": 9.286}, "sites": [["Y", "4c", 0, 0.0609, 0.25], ["Y", "8f", 0, 0.3736, 0.0603], ["Pd", "4c", 0, 0.7469, 0.25], ["N", "4a", 0, 0, 0]], "relaxed_in": "r²SCAN", "before_relaxation": {"source": "a calculated one from the Alexandria database", "space_group": "Cmcm", "cell": {"a": 3.613, "b": 12.61, "c": 9.291}, "sites": [["Y", "4c", 0, 0.0574, 0.25], ["Y", "8f", 0, 0.3731, 0.0583], ["Pd", "4c", 0, 0.7475, 0.25], ["N", "4a", 0, 0, 0]]}}, "values": {"formation_energy_eV_per_atom": -1.084, "energy_above_hull_meV_per_atom": 77, "cohesive_energy_eV_per_atom": 5.33, "band_gap_eV": 0.0, "states_at_fermi_level_per_eV_per_atom": 0.59, "unenhanced_sommerfeld_coefficient_mJ_per_K2_per_mol_of_atoms": 1.38, "density_g_per_cm3": 6.13, "volume_Å3_per_atom": 20.97, "magnetic_order": "ferromagnetic", "kind_of_order_is_decided_in_this_method": false, "net_moment_μB_per_formula_unit": 0.57, "dimensions_of_bonding": 3, "is_polar": false, "nearest_neighbours_Å": {"Y–N": 2.44, "Y–Pd": 2.95}, "neighbours": {"Y1": "2 N at 2.44 Å (144° apart), 2 Pd at 2.95 Å and 10 Y (4 at 3.45, 4 at 3.49 and 2 at 3.59 Å)", "Y2": "2 N at 2.46 Å (94° apart), 3 Pd (2 at 2.98 and 1 at 3.25 Å) and 8 Y at 3.37 to 3.59 Å", "Pd": "8 Y (2 at 2.95, 4 at 2.98 and 2 at 3.25 Å)", "N": "6 Y (2 at 2.44 and 4 at 2.46 Å) [NY₆ octahedron, angles 86 to 94°]"}, "shortest_distances_of_other_pairs_Å": {"Pd–Pd": 3.59}, "lowest_mixture_of_other_formulas": [{"formula": "YN", "space_group": "Fm-3m", "share_of_atoms": 0.4, "formation_energy_eV_per_atom": -1.959, "structure_is_from": "the Materials Project"}, {"formula": "Y3Pd", "space_group": "Pnma", "share_of_atoms": 0.4, "formation_energy_eV_per_atom": -0.481, "structure_is_from": "the Materials Project"}, {"formula": "YPd", "space_group": "Cmcm", "share_of_atoms": 0.2, "formation_energy_eV_per_atom": -0.921, "structure_is_from": "the Materials Project"}], "energy_above_that_mixture_meV_per_atom": 77}, "notes_on_the_results": {"notes": ["A rougher run with slight opposed spins ended close enough in energy to parallel spins that those may not be the lowest, so the kind of order isn't decided."]}, "run_times": {"relaxation_and_ground_state": ["The learned potential PET-MAD, first guess at the structure, which DFT may not use (10 atoms): 11 s on 4 vCPUs (AMD EPYC).", "r²SCAN single point, 7 runs (10 atoms): from 14 s (160 k-points, light settings) to 66 s (160 k-points, spin-polarised, light settings) on 4 vCPUs, summing to 3.8 min.", "r²SCAN single point, 5 runs (spin-polarised): from 21 s (10 atoms, 432 k-points) to 90 s (20 atoms, 96 k-points, light settings) on 16 vCPUs (AMD EPYC), summing to 3.6 min.", "r²SCAN relaxation, 2 runs (10 atoms, 180 k-points): 10 s (5 steps) and 19 s (spin-polarised, 6 steps) on 16 vCPUs (AMD EPYC).", "r²SCAN single point with band energies (10 atoms, 432 k-points, bands at 209 k-points, spin-polarised): 32 s on 16 vCPUs (AMD EPYC).", "Together these used 90 vCPU-minutes."]}}